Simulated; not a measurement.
{"formula": "GeO", "space_group": "Pca2_1", "property": "point defect", "of": {"defect": "Al on Ge's site"}, "method": {"name": "HSE06 supercell at one k-point, with the atoms held where r²SCAN+rVV10 left them after a search in PBEsol, and corrected for its size", "program": "VASP 6.6.1, with our DFT code for the band gap and the permittivities, and pydefect 0.10.1 for the correction"}, "notes": ["Charges from +1 to −1 were calculated, in a supercell of 64 atoms whose images lie 10.5 Å apart. There, at one mean-value k-point, away from Γ, VASP relaxed eight defect structures with PBEsol, and then, with r²SCAN+rVV10, the best at each charge that the defect held. A relaxation stops, often at its first step in the second functional, once it is predicted to gain under 4 meV more in the first or 8 meV in the second, and that gain is counted. One that runs out of steps may have up to 50 meV left. The size correction (after Kumagai and Oba) uses a static permittivity of 8.1 to 11.7 by axis.", "Only the nearest neighbours are listed, so longer bonds may be left out.", "The remaining notes are on the crystal's structure and ground state.", "The gap in r²SCAN+rVV10 is typically 20 to 30% too narrow, by our tests."], "caution": "Some of these results are doubtful; see the notes after them.", "structure": {"cell": {"a": 5.054, "b": 5.268, "c": 4.739}, "sites": [["Ge", "4a", 0.0372, 0.22, 0], ["O", "4a", 0.1232, 0.0951, 0.369]], "relaxed_in": "r²SCAN+rVV10", "starting_structure": "a guess, made by putting other elements into another crystal's structure, and relaxing or resizing it with learned potentials"}, "values": {"host_band_gap_eV": 2.71, "stable_charges": [1, 0, -1], "transition_levels": [{"charges": "+1/0", "above_valence_band_eV": 0.92, "below_conduction_band_eV": 1.79}, {"charges": "0/-1", "above_valence_band_eV": 1.45, "below_conduction_band_eV": 1.26}]}, "ground_state": {"method": "r²SCAN+rVV10", "program": "our DFT code", "energy_above_hull_meV_per_atom": 170, "magnetic_order": "none"}, "notes_on_the_results": {"notes": ["VASP then ran HSE06 on four of the defect's structures and on the perfect cell, with the atoms held. Those are the states that were stable in r²SCAN or might become so, and the hybrid hasn't tested any other charge. The valence-band top is the perfect cell's highest level, moved by r²SCAN's step from its k-point to the true top, and the gap of 2.7 eV is HSE06's by our DFT code.", "As the Fermi level rises through the gap, the defect's charge goes from +1 to 0, then −1. (+1/0) lies 0.92 eV above the valence-band top and 1.79 eV below the conduction-band bottom. (0/−1) lies 1.45 eV above the valence-band top and 1.26 eV below the conduction-band bottom.", "Counting from the valence-band top, the study from r²SCAN+rVV10's energies, in the same gap, has (+1/0) at 0.71 eV; (0/−1) at 1.44 eV.", "At a charge of −1, it has 3 O at 1.81 to 1.85 Å, where Ge had 3 O at 1.92 to 1.95 Å, and one Ge atom has moved 1.0 Å towards the defect's site. At a charge of 0, with one unpaired electron and 47% of the atoms' spin on one Al, it has 3 O at 1.79 Å, where Ge had 3 O at 1.92 to 1.95 Å, and lies 0.3 Å off the site. At a charge of +1, it has 3 O at 1.71 Å, where Ge had 3 O at 1.92 to 1.95 Å, and lies 0.7 Å off the site.", "HSE06 often makes so wide a gap too narrow, by a few tenths of an eV or, in the widest, by over 2 eV, so levels may lie further from one edge or both than is given, and one just inside the true gap may be missed."], "on_the_method": {"known_error": "Twenty donors' levels were 0.13 eV from measured ones on average, but the eight deeper than 0.1 eV were 0.3 off and the worst 1.2."}}, "run_times": {"this_property": ["Our DFT code, r²SCAN single point, 2 runs (8 atoms): 8 s (96 k-points) and 16 s (300 k-points) on 4 vCPUs (AMD EPYC).", "Our DFT code, r²SCAN single point with band energies, 2 runs (8 atoms, 96 k-points): 10 s (bands at 21 k-points) and 19 s (bands at 114 k-points) on 4 vCPUs (AMD EPYC).", "Our DFT code, HSE06 single point with band energies (8 atoms, 5×5×5 k-mesh, bands at 2 k-points): 34 s on 16 vCPUs (AMD EPYC).", "Our DFT code, r²SCAN single point with band energies (8 atoms, 192 k-points, bands at 4 k-points): 9 s on 4 vCPUs (AMD EPYC).", "Our DFT code, r²SCAN DFPT Γ-point phonons, permittivity and Born charges with their ground state (8 atoms, 108 k-points, further k-points of its own for the field's response): 20 s on 16 vCPUs (AMD EPYC).", "pydefect, finite-size charge corrections, 18 runs: 2 to 4 s each on 4 vCPUs (AMD EPYC), summing to 44 s.", "Its runs, timed or not, include those on the perfect crystal, and the semilocal search for the defect's structures."]}}